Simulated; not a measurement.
{"formula": "Y3O4Br", "space_group": "Cmcm", "property": "point defect", "of": {"defect": "interstitial H"}, "method": {"name": "r²SCAN supercell at one k-point, searched from several starting structures in PBEsol, corrected for its size, and set against HSE06's band edges", "program": "VASP 6.6.1, with our DFT code for the band edges and the permittivity, and pydefect 0.10.1 for the correction", "known_error": "Hydrogen's levels were 0.07 eV from measured ones on average in eight semiconductors, though in wide gaps it came out deep where a shallow state is also seen; formation energies were 0.5 eV off for Schottky and Frenkel pairs, nearly all in halides, and a like calculation of neutral oxygen vacancies was 0.8 eV off."}, "notes": ["Charges from +1 to −1 were calculated, in a supercell of 80 atoms whose images lie 11.6 Å apart. There, at one mean-value k-point, away from Γ, VASP relaxed twelve defect structures with PBEsol, and then, with r²SCAN, the best at each charge that the defect held. A relaxation stops, often at its first step in the second functional, once it is predicted to gain under 4 meV more in the first or 8 meV in the second, and that gain is counted. One that runs out of steps may have up to 50 meV left. The size correction (after Kumagai and Oba) uses a static permittivity of 9.4 to 15.0 by axis.", "Only its likeliest places were calculated, so a lower one may have been missed. Only the nearest neighbours are listed, so longer bonds may be left out. HSE06 often makes so wide a gap too narrow, by a few tenths of an eV or, in the widest, by over 2 eV, so levels may lie further from one edge or both than is given, and one just inside the true gap may be missed. The edges' error also passes into the formation energies of charged states, and of those with a shallow or localised carrier.", "The remaining notes are on the crystal's structure and ground state.", "The gap in r²SCAN is typically 20 to 30% too narrow, by our tests."], "caution": "Some of these results are doubtful; see the notes after them.", "values": {"host_band_gap_eV": 5.77, "stable_charges": [1, -1], "further_charges_may_be_stable": true, "transition_levels": [{"charges": "+1/-1", "above_valence_band_eV": 3.96, "below_conduction_band_eV": 1.81}], "formation_energy_with_fermi_level_at_valence_band_top_eV": {"+1": -2.32, "-1": 5.6}, "formation_energy_with_fermi_level_in_mid_gap_eV": 0.56, "growth_for_these_energies": {"favours_the_defect": "most", "chemical_potentials_from_elements_at_0_K_eV": {"H": -0.71}, "in_equilibrium_with": ["H₂ gas at 1000 K and 1 bar"]}}, "structure": {"cell": {"a": 4.064, "b": 11.721, "c": 11.616}, "sites": [["Y", "4c", 0, 0.3819, 0.25], ["Y", "8f", 0, 0.3141, 0.603], ["O", "4c", 0, 0.5666, 0.25], ["O", "4c", 0, 0.809, 0.25], ["O", "8f", 0, 0.27, 0.0896], ["Br", "4a", 0, 0, 0]], "relaxed_in": "r²SCAN", "starting_structure": "a calculated one from the Materials Project"}, "ground_state": {"method": "r²SCAN", "program": "our DFT code", "energy_above_hull_meV_per_atom": 0, "magnetic_order": "none"}, "notes_on_the_results": {"notes": ["Aligned by the mean electrostatic potential, HSE06's valence-band top lies 0.73 eV below r²SCAN's, and its conduction-band bottom 0.09 eV above r²SCAN's, whose gap is 4.95 eV with the supercell's settings. Unless it is said below, a deep level stays put while those edges move, so its depth changes by that edge's shift.", "The level (+1/−1) is where those two charges cross, but the charge 0 may be stable between them, since the search for a trapped electron found only one that has at most a quarter of its orbital on any one atom, and whose depth this method can't give. Such a carrier can still be a small polaron that one atom shares with its neighbours. By r²SCAN or r²SCAN+rVV10, with the self-interaction taken out, most that we examined had over two thirds of their orbital on seven atoms. The charge of −1 may not be stable at all, since the state at a charge of 0 may lie lower.", "At a charge of +1, it has 1 O at 0.99 Å. At a charge of −1, it has 3 Y at 2.30 to 2.58 Å, 2 O at 2.59 to 2.65 Å and 2 Br at 2.72 Å.", "These further numbers aren't settled. A state at a charge of 0 isn't counted, since a carrier might trap itself more deeply. If it is counted, then by r²SCAN's own states, at +1, 0 and −1, the metastable (+1/0) lies 0.66 eV below the conduction-band bottom. At a charge of 0 the search for a trapped electron found one that is bound by 1.00 eV, but only 24% of it lies on its leading atom. The distortion that traps the electron costs 1.13 eV, so that its light would peak at 3.65 eV.", "H₂ is taken as no richer than at 1000 K and 1 bar, and all else is at 0 K. Steam and hydrogen's other gaseous compounds are counted only as solids at 0 K, so in a crystal that hydrogen reduces easily the true formation energy is higher. With the Fermi level less than 2.32 eV above the valence-band top, or less than 0.17 eV below the conduction-band bottom, its energy is below zero, so it would form until it had pushed the Fermi level back."]}, "run_times": {"this_property": ["Our DFT code, r²SCAN single point (16 atoms, 40 k-points): 7 s on 4 vCPUs (Intel Xeon 6975P-C).", "Our DFT code, HSE06 single point with band energies (16 atoms, 24 k-points, bands at 1 k-point): 62 s on 16 vCPUs (AMD EPYC).", "Our DFT code, r²SCAN single point with band energies (16 atoms, 96 k-points, bands at 4 k-points): 12 s on 4 vCPUs (AMD EPYC).", "Our DFT code, r²SCAN DFPT Γ-point phonons, permittivity and Born charges with their ground state (16 atoms, 40 k-points, further k-points of its own for the field's response): 46 s on 16 vCPUs (AMD EPYC).", "pydefect, finite-size charge corrections, 18 runs: 2 to 3 s each on 4 vCPUs (AMD EPYC), summing to 50 s.", "Its runs, timed or not, include those on the perfect crystal, and any on an element, but not those behind its hull of competing phases."]}}